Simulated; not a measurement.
{"formula": "Ca3TeO6", "space_group": "R-3", "property": "effective masses", "method": {"name": "r²SCAN without spin–orbit coupling or phonons, as the bare bands' conductivity masses, averaged over each edge's carriers at 300 K", "program": "The DFT code and BoltzTraP2 26.3.1", "known_error": "We have no test on bands as narrow as its holes', whose masses depend strongly on the functional, and whose real carriers often hop as small polarons, while in our tests the electrons' masses of 12 semiconductors were 8% off HSE06's."}, "notes": ["A carrier's mass is the harmonic mean over directions.", "The distance to the next band is the least at one k-point, among the states within 0.1 eV of the edge.", "Coordinates of k are in the reciprocal axes of the conventional cell.", "The remaining notes are on the crystal's structure and ground state.", "The gap in r²SCAN is typically 20 to 30% too narrow, by our tests."], "structure": {"cell": {"a": 9.392, "c": 11.05}, "sites": [["Ca", "18f", 0.0389, 0.2684, 0.2085], ["Te", "3a", 0, 0, 0], ["Te", "3b", 0, 0, 0.5], ["O", "18f", 0.0262, 0.1767, 0.8955], ["O", "18f", 0.0287, 0.1863, 0.4047]], "relaxed_in": "r²SCAN", "starting_structure": "a calculated one from the Open Quantum Materials Database"}, "values": {"electron_mass_mₑ": 0.62, "electron_masses_by_direction_mₑ": {"in the ab plane": 0.55, "along c": 0.83}, "electron_density_of_states_mass_mₑ": 0.61, "effective_density_of_conduction_states_at_300_K_per_cm3": 1.2e+19, "conduction_bottom_at": "Γ", "distance_to_the_next_conduction_band_eV": 0.81, "hole_mass_mₑ": 4.2, "hole_masses_by_direction_mₑ": {"in the ab plane": 3.8, "along c": 5.2}, "hole_density_of_states_mass_mₑ": 9.2, "effective_density_of_valence_states_at_300_K_per_cm3": 7e+20, "valence_top_at": "zone-boundary point k = (0.5, 0.5, 0)", "distance_to_the_next_valence_band_eV": 0.02}, "ground_state": {"method": "r²SCAN", "program": "dft", "energy_above_hull_meV_per_atom": 0, "magnetic_order": "none"}, "run_times": {"this_property": ["r²SCAN single point with band energies, 5 runs (20 atoms, 32 k-points): from 7 s (bands at 35 k-points) to 40 s (bands at 271 k-points) on 16 vCPUs, summing to 1.8 min.", "BoltzTraP2, band interpolation and Boltzmann transport (20 atoms, 7 bands, 531 irreducible k-points): 5 s on 4 vCPUs (AMD EPYC).", "Together these used 30 vCPU-minutes."]}}